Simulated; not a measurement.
{"material": "amorphous Si₇₂Al₂₈ oxynitride with 51% N", "nominal_atomic_percent": {"Al": 11.28, "N": 30.45, "O": 29.26, "Si": 29.01}, "how_its_cells_were_made": "The learned potential PET-MAD-S 1.6 cooled 6 melts of about 101 atoms (starting temperature 3700 to 4100 K) at 82 to 89 K/ps, with its pressure corrected to DFT's, to 45% of their starting temperature, and then to 300 K in a few ps. VASP, in r²SCAN+rVV10 without spin, then relaxed each glass's atoms and volume at 0 K. Springs kept the hot anions from pairing. So fast a quench leaves more disorder than a real glass has, and the composition may really crystallise or unmix.", "cell": "Number 2 of 6. One cell's values scatter about the glass's.", "atoms_in_the_cell": {"Al": 12, "N": 30, "O": 29, "Si": 28}, "structure": {"method": "A learned potential's quench, last relaxed in r²SCAN+rVV10 by our DFT code.", "cubic_cell_side_angstrom": 10.392, "positions_angstrom": {"Al": [[5.81, 9.4, 6.21], [10.12, 7.83, 7.33], [10.32, 6.75, 3.84], [1.04, 3.76, 5.33], [7.36, 1.52, 9.74], [4.3, 7.87, 3.82], [3.37, 2.73, 6.76], [5.18, 10.25, 9.64], [9.43, 1.69, 5.72], [5.87, 3.67, 1.11], [4.98, 5.61, 2.63], [8.09, 1.63, 2.16]], "N": [[6.71, 7.76, 6.33], [9.18, 5.87, 2.59], [9.91, 3.85, 8.74], [3.0, 2.08, 0.78], [7.72, 5.41, 4.81], [4.27, 3.76, 2.39], [4.55, 8.59, 10.11], [3.26, 8.32, 7.67], [7.66, 8.35, 3.95], [8.58, 8.05, 8.52], [7.96, 2.85, 5.95], [3.52, 6.17, 8.81], [5.08, 4.12, 9.92], [1.66, 9.61, 4.41], [10.05, 7.66, 5.42], [9.85, 1.58, 1.69], [3.09, 3.63, 4.96], [3.24, 8.55, 2.51], [7.52, 0.07, 2.75], [5.28, 2.85, 6.97], [0.88, 1.44, 9.65], [6.7, 0.44, 5.52], [6.78, 5.07, 2.07], [3.45, 1.2, 3.51], [7.89, 7.92, 1.01], [3.12, 0.79, 6.36], [0.85, 6.42, 7.86], [7.92, 5.47, 7.57], [9.38, 0.04, 5.02], [1.63, 10.31, 1.57]], "O": [[0.18, 1.9, 7.0], [8.68, 3.24, 3.06], [8.3, 5.45, 10.27], [5.64, 8.43, 2.31], [5.99, 7.08, 8.7], [5.62, 1.55, 9.34], [4.5, 6.19, 1.04], [3.19, 2.75, 8.54], [7.04, 2.33, 0.98], [9.7, 9.7, 0.13], [1.18, 5.34, 4.42], [3.24, 0.28, 9.11], [3.46, 6.15, 3.54], [5.13, 9.91, 7.76], [5.68, 2.69, 4.37], [2.48, 4.7, 0.39], [1.73, 3.99, 6.98], [0.54, 7.88, 2.65], [0.22, 2.49, 4.42], [5.63, 6.67, 4.07], [0.6, 9.36, 7.03], [3.06, 6.26, 6.09], [1.32, 3.52, 2.38], [7.24, 3.28, 8.94], [8.81, 1.3, 8.89], [4.36, 9.22, 5.0], [4.52, 0.09, 1.19], [9.94, 4.55, 6.18], [7.1, 10.07, 10.0]], "Si": [[2.7, 3.57, 1.5], [1.64, 9.02, 2.75], [8.12, 6.23, 1.28], [6.39, 2.15, 5.8], [0.45, 4.79, 7.64], [3.41, 10.01, 7.59], [8.36, 8.91, 10.0], [10.15, 2.09, 8.55], [0.24, 9.28, 5.42], [2.55, 1.72, 9.57], [5.5, 3.07, 8.65], [10.37, 2.71, 2.79], [4.38, 8.79, 1.32], [4.14, 2.78, 3.84], [7.32, 7.12, 7.79], [8.33, 4.52, 8.95], [0.31, 0.51, 0.63], [4.45, 7.6, 8.81], [2.5, 6.77, 7.57], [7.85, 10.06, 4.43], [8.26, 4.52, 6.15], [8.05, 4.81, 3.24], [2.79, 5.38, 4.78], [3.09, 0.06, 4.82], [3.89, 5.31, 10.18], [7.26, 8.83, 2.36], [7.06, 7.04, 4.85], [3.14, 0.76, 1.84]]}}, "density": {"method": "The volume that VASP's r²SCAN+rVV10 gave after the learned potential's quench.", "known_error": "It was 4% from the measured density (root mean square) in 45 oxide glasses and dense films.", "g_per_cm3": 2.95}, "thermal_conductivity": {"method": "Calculated by the harmonic theory of Allen and Feldman, in r²SCAN+rVV10 without spin, by our plane-wave PAW DFT code. That relaxed the cell's atoms again at its volume, to 0.003 eV/Å, and found its force constants by perturbation theory, at 500 eV and Γ. They were interpolated to 4×4×4 wavevectors, with the long-ranged forces of the Born charges. A mode's diffusivity sums its couplings to the others by the heat flux, and we gave that sum's delta function a Gaussian's standard deviation of 1.7 meV, which is four spacings of the lower half of the modes. The modes have Bose–Einstein statistics, and the structure is frozen at every temperature. Anharmonicity, the long free paths of sound waves, any electrons' heat and a film's interfaces are left out.", "known_error": "It usually reads low, and it failed its check on films. For about 55 bulk oxide glasses at room temperature, it gave a median 0.8 of the measured value, and 0.65 to 1.1 for eight in ten. About a quarter of those were measured as diffusivities, which we multiplied by our own heat capacities. For 19 oxide and nitride films the median was 0.8 too, but that range was 0.5 to 1.6, and it predicted the changes between one laboratory's films no better than assuming none. In–Zn and In–Ga–Zn oxides read 0.45 to 0.75, and no oxide of Hf or Zr could be checked. Other temperatures are nearly unchecked, and the cold values can be much lower still, as Si₃N₄'s was at 100 K.", "cautions": ["Some of these results are doubtful; see the notes after them."], "at_300_k_w_per_m_k": 1.34, "along_x_y_and_z_at_300_k_w_per_m_k": [1.26, 1.37, 1.39], "by_temperature_w_per_m_k": {"100 K": 0.502, "150 K": 0.806, "200 K": 1.04, "250 K": 1.21, "300 K": 1.34, "400 K": 1.51, "500 K": 1.61, "600 K": 1.68}, "notes_on_the_results": {"cautions": ["In this cell, halving or doubling the Gaussian changes the value at 100 K by 14%."]}}, "dielectric_response": {"method": "Perturbation theory in r²SCAN+rVV10 by our DFT code, on a shifted 2×2×2 mesh, with the ions' part from the harmonic modes at Γ. One soft mode can dominate that part in a cell.", "known_error": "These weren't themselves checked against measurements. In 356 oxide cells both constants were a median 2% above those of a method in VASP, whose static constant erred by about 25% against measured oxides. That one was 1.6 to 1.8 times too high for five of nine films with much La or Zr, and only 0.4 to 0.6 of the four highest measured constants, those of Nb₂O₅, SrTa₂O₆, LaLuO₃ and a bismuth borate.", "electronic_dielectric_constant": 3.3, "static_dielectric_constant": 7.71, "mean_born_charges_e": {"Al": 2.84, "N": -2.27, "O": -1.96, "Si": 3.25}}, "run_times": ["r²SCAN+rVV10 relaxation, perturbation theory with a field and Allen–Feldman sums in our DFT code (99 atoms): 296 s on 16 vCPUs (AMD EPYC)."]}